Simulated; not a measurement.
{"material": "amorphous Sb₅₈Te₄₂", "nominal_atomic_percent": {"Sb": 58.0, "Te": 42.0}, "how_its_cells_were_made": "A learned potential (a NEP) cooled 6 melts of about 100 atoms (starting temperature 1200 K) at 2.1 to 6.3 K/ps, under 0.3 GPa, and another, PET-MAD, annealed them. VASP, in r²SCAN+rVV10 without spin, then relaxed each glass's atoms and volume at 0 K. The melts were cooled under a load, which was chosen to bring six trial glasses near their measured densities. So fast a quench leaves more disorder than a real glass has, and the composition may really crystallise or unmix.", "cell": "Number 3 of 6. One cell's values scatter about the glass's.", "atoms_in_the_cell": {"Sb": 58, "Te": 42}, "structure": {"method": "A learned potential's quench, last relaxed in r²SCAN+rVV10 by our DFT code.", "cubic_cell_side_angstrom": 15.123, "positions_angstrom": {"Sb": [[6.44, 4.32, 4.51], [3.06, 7.35, 9.62], [8.76, 7.33, 13.32], [10.99, 11.04, 14.1], [14.03, 12.5, 4.62], [8.93, 4.22, 9.93], [9.73, 11.38, 3.45], [10.18, 1.54, 0.94], [3.09, 14.49, 13.14], [3.62, 11.07, 0.6], [13.67, 8.69, 4.09], [14.3, 11.63, 7.49], [7.57, 13.95, 11.12], [11.48, 6.53, 0.49], [2.13, 2.38, 8.81], [1.27, 14.12, 4.31], [2.52, 13.0, 7.35], [4.27, 7.94, 2.84], [12.23, 4.7, 5.72], [13.0, 2.64, 13.28], [3.53, 3.49, 11.17], [6.82, 6.49, 11.19], [10.5, 3.7, 14.17], [13.13, 12.39, 10.18], [2.96, 10.53, 5.91], [11.82, 10.34, 6.83], [10.94, 13.78, 2.54], [4.07, 7.14, 13.96], [12.92, 4.52, 1.96], [15.07, 1.87, 10.72], [14.98, 4.35, 15.05], [7.74, 0.04, 3.87], [6.96, 2.31, 8.64], [14.36, 5.85, 3.99], [7.29, 5.31, 0.75], [10.58, 9.06, 10.47], [14.96, 0.32, 2.15], [0.0, 8.54, 0.44], [10.61, 7.03, 6.01], [5.91, 1.25, 11.14], [11.91, 14.43, 5.2], [0.6, 9.17, 6.94], [1.85, 3.36, 4.67], [8.91, 14.95, 14.05], [11.13, 13.66, 12.72], [0.43, 1.17, 6.01], [4.73, 0.06, 4.11], [11.23, 0.94, 10.39], [13.35, 1.59, 4.2], [8.74, 10.09, 12.49], [14.47, 4.74, 10.36], [15.05, 11.84, 13.74], [8.45, 5.92, 7.56], [10.45, 3.46, 3.75], [6.5, 13.73, 0.61], [3.68, 11.75, 9.77], [5.58, 6.64, 6.18], [4.86, 8.58, 11.57]], "Te": [[5.33, 12.16, 13.62], [12.0, 8.98, 1.79], [5.07, 12.38, 2.78], [10.73, 6.23, 11.6], [9.08, 5.92, 3.17], [1.59, 1.92, 13.07], [12.46, 7.87, 8.03], [2.91, 6.88, 5.23], [7.5, 2.44, 1.51], [1.49, 6.39, 1.42], [12.95, 9.88, 12.2], [10.36, 11.58, 8.93], [7.99, 8.27, 9.01], [1.76, 13.2, 0.52], [3.66, 14.95, 10.21], [4.94, 0.94, 14.6], [0.68, 4.73, 7.9], [13.65, 6.5, 13.69], [5.51, 4.71, 13.44], [4.83, 5.09, 2.29], [12.98, 0.03, 14.4], [8.41, 11.24, 0.96], [8.74, 2.25, 12.43], [4.62, 9.55, 7.96], [13.1, 14.86, 8.61], [1.88, 2.34, 2.04], [6.47, 12.04, 9.36], [8.98, 15.07, 8.92], [0.93, 9.19, 9.76], [0.6, 13.23, 11.42], [8.78, 1.99, 5.7], [11.33, 3.27, 8.77], [1.7, 5.67, 11.78], [13.25, 12.42, 1.73], [5.15, 4.74, 9.03], [1.79, 9.63, 13.51], [6.12, 8.45, 0.31], [0.88, 9.9, 3.0], [6.6, 8.53, 4.31], [5.07, 14.01, 6.64], [8.12, 12.73, 5.31], [4.42, 2.6, 5.73]]}}, "density": {"method": "The volume that VASP's r²SCAN+rVV10 gave after the learned potential's quench.", "known_error": "It was about 4% under the measured density in 32 chalcogenide glasses and films.", "g_per_cm3": 5.96}, "thermal_conductivity": {"method": "Calculated by the harmonic theory of Allen and Feldman, in r²SCAN+rVV10 without spin, by our plane-wave PAW DFT code. That relaxed the cell's atoms again at its volume, to 0.003 eV/Å, and found its force constants by perturbation theory, at 300 eV and Γ. They were interpolated to 4×4×4 wavevectors. The long-ranged forces of the Born charges are left out in this cell, where the filled and empty levels at that k-point, which may be a defect's, lie within 0.5 eV, and the levels there are smeared by 0.05 eV. A mode's diffusivity sums its couplings to the others by the heat flux, and we gave that sum's delta function a Gaussian's standard deviation of 0.28 meV, which is four spacings of the lower half of the modes. The modes have Bose–Einstein statistics, and the structure is frozen at every temperature. Anharmonicity, the long free paths of sound waves, any electrons' heat and a film's interfaces are left out.", "known_error": "It usually reads low, and it failed its check on changes. For about 35 chalcogenide glasses and films at room temperature, it gave a median of about 0.75 of the measured value, and 0.6 to 1.15 for eight in ten. Most bulk selenides read about 0.7, as did Ge₂Sb₂Te₅, the best-measured film, while one laboratory's films and two Te-rich glasses mostly read high. It followed the changes among bulk Ge–Ga–Se glasses, but among like tellurides it did worse than assuming none. Other temperatures are unchecked, and many such glasses soften or crystallise below 600 K.", "at_300_k_w_per_m_k": 0.147, "along_x_y_and_z_at_300_k_w_per_m_k": [0.152, 0.152, 0.137], "by_temperature_w_per_m_k": {"100 K": 0.138, "150 K": 0.143, "200 K": 0.145, "250 K": 0.146, "300 K": 0.147, "400 K": 0.148, "500 K": 0.148, "600 K": 0.148}}, "notes_on_the_results": {"remarks": ["6 of the 6 melts showed Bragg peaks at first, and ended amorphous only when cooled again, faster."]}, "run_times": ["r²SCAN+rVV10 relaxation, perturbation theory and Allen–Feldman sums in our DFT code (100 atoms): 2,188 s on 16 vCPUs (AMD EPYC)."]}